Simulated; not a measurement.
{"formula": "C10H8ClCuN2S", "space_group": "P-1", "property": "spin–orbit splittings at the band edges", "method": {"name": "r²SCAN with spin–orbit coupling", "program": "dft", "known_error": "In our tests on 11 semiconductors with no atom heavier than tellurium, r²SCAN's split-off energies were typically 5% under the measured ones (in Carrier and Wei, arXiv:cond-mat/0403409), while its gaps are usually too narrow, and its spin splittings have had only one test against measurement (Sakano et al., arXiv:1205.3005)."}, "notes": ["The bands, and so the gap, were made self-consistent with spin–orbit coupling, with no atom moved.", "The crystal has an inversion, which with time reversal keeps every level twofold, so no band's spins are split.", "Coordinates of k are in the reciprocal axes of the conventional cell.", "The remaining notes are on the crystal's structure and ground state.", "r²SCAN binds monovalent Cu in halides too weakly against divalent Cu and the metal, by 0.3 to 0.5 eV for each Cu atom in our tests against measurement. So it makes the real CuCl, CuBr and CuI unstable, and halides with less Cu too stable.", "r²SCAN+rVV10 puts Cu's and Ag's filled d levels too high, so such a compound's gap is typically 0.6 to 1.1 eV too narrow, and can close."], "values": {"r²SCAN_gap_without_the_coupling_eV": 1.34, "r²SCAN_gap_with_the_coupling_eV": 1.32, "valence_top_at": "near k = (0.5, 0.08, −0.08)", "conduction_bottom_at": "near k = (0, 0.17, 0.17)", "valence_spin_splitting_meV": 0, "valence_spin_splitting_coefficient_α_eV_Å": 0, "conduction_spin_splitting_meV": 0, "conduction_spin_splitting_coefficient_α_eV_Å": 0}, "structure": {"cell": {"a": 7.583, "b": 8.58, "c": 9.324, "alpha": 70.62, "beta": 69.68, "gamma": 63.66}, "sites": [["N", "2i", 0.0454, 0.2314, 0.1683], ["N", "2i", 0.2124, 0.7221, 0.6021], ["H", "2i", 0.0952, 0.4651, 0.6188], ["H", "2i", 0.1803, 0.6166, 0.1715], ["H", "2i", 0.2748, 0.1931, 0.9696], ["H", "2i", 0.3607, 0.8841, 0.2203], ["H", "2i", 0.38, 0.43, 0.9667], ["H", "2i", 0.3534, 0.6642, 0.7781], ["H", "2i", 0.357, 0.1385, 0.6903], ["H", "2i", 0.3588, 0.2486, 0.4027], ["Cu", "2i", 0.0086, 0.9793, 0.8335], ["C", "2i", 0.0094, 0.5363, 0.7128], ["C", "2i", 0.0512, 0.6749, 0.7191], ["C", "2i", 0.1458, 0.5067, 0.1715], ["C", "2i", 0.1996, 0.7913, 0.4474], ["C", "2i", 0.197, 0.2734, 0.0576], ["C", "2i", 0.2524, 0.4071, 0.0564], ["C", "2i", 0.3658, 0.8339, 0.3424], ["C", "2i", 0.3663, 0.7111, 0.6536], ["C", "2i", 0.4774, 0.2409, 0.4469], ["C", "2i", 0.4776, 0.1796, 0.6066], ["S", "2i", 0.0117, 0.1703, 0.6058], ["Cl", "2i", 0.2673, 0.9031, 0.9519]], "relaxed_in": "r²SCAN+rVV10", "starting_structure": "a measured one from the Crystallography Open Database"}, "ground_state": {"method": "r²SCAN+rVV10", "program": "dft", "energy_above_hull_meV_per_atom": 254, "magnetic_order": "none"}, "notes_on_the_results": {"notes": ["Without the coupling, neither edge is a threefold level that lies clear of the other bands, so no split-off energy is given.", "The remaining notes are on the crystal's structure and ground state.", "Its volume ends 6% smaller than in the measured structure from which it began. The calculation leaves out thermal and zero-point expansion."]}, "run_times": {"this_property": ["r²SCAN single point, 2 runs (46 atoms): 10 s (3×3×3 k-mesh) and 22 s (100 k-points) on 16 vCPUs (AMD EPYC).", "r²SCAN single point with band energies, 2 runs (46 atoms, 3×3×3 k-mesh): 13 s (bands at 30 k-points) and 28 s (bands at 93 k-points) on 16 vCPUs (AMD EPYC).", "r²SCAN+SOC single point with band energies (46 atoms, 3×3×3 k-mesh, with a search for the band edges over many further k-points): 39 s on 16 vCPUs (AMD EPYC).", "Together these used 30 vCPU-minutes."]}}